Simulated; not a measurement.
{"subject": "A step of wet etching: the Si–N bond of Si(OSi(OH)₃)(OH)₂–NHSiH₃, attacked in water by water, helped by NH₃, with 3 further water molecules", "context": "The cluster is a free molecule that stands for one site of nitride with silica on it, with no lattice to hold it. The etchant is met in ammonia and the SC-1 clean. Clusters and etchants are crossed systematically, so this needn't be a workable etch, and one step's rate isn't a film's etch rate.", "cluster_smiles": "O[Si](O)(O)O[Si:1](O)(O)[NH:2][SiH3]", "etchant_smiles": "[OH2:3].N", "numbered_atoms": "1 is the centre, 2 leaves it, and 3 or an atom like it attacks. Protons on N, O, S and halogens are free to move, so the names are of the starting forms.", "total_charge": 0, "method": {"search": "A learned potential (OrbMol-v2), with a correction for the solvent that we fitted to DFT, searched at random for the complexes, intermediates and saddles, with protons passing directly or by way of the other molecules. It kept only paths on which the named etchant breaks the named bond, though a water may bind the centre too, and which leave the cluster's other bonds whole. So an attack by another of the molecules, on another bond or on a capping group may be faster. Most of that search ran on a quicker network that we taught to copy the potential, which then refined the lowest. All structures are closed shells, so no path by way of radicals, or of the solid's own electrons and holes, was searched.", "structures_and_vibrations": "B3LYP-D4 in PySCF, in a C-PCM continuum of water with SMD's radii (but at least 2 Å for metals), then converged the lowest candidates, followed each saddle downhill to both its ends by relaxations in short steps, and gave the vibrations, by differences of its forces. Its basis is def2-SVP on H to F, and def2-TZVP on heavier atoms without the main groups' f functions, with diffuse functions on N, chalcogens and halogens. Every structure, vibration and energy here is from DFT or beyond. ", "energies": "Final energies are single points by PySCF, in the def2-TZVPD basis with density fitting, in SMD's continuum of water at 25 °C, with SMD18's radii for Br and I and at least 2 Å for each metal. Elements past Kr have def2's scalar-relativistic core potentials, and there is no other relativity, no spin–orbit coupling and no counterpoise correction. The second continuum is C-PCM, with 1.2 times the van der Waals radii (1.32 Å for H, and at least 2.4 Å for metals) and no surface tensions. The values in a vacuum are on the same structures. There most ions with two or more negative charges don't bind their last electrons, which only the basis holds in. CCSD(T) is a composite estimate of its basis limit in a vacuum, with ωB97M-V's solvation energy added: Hartree–Fock in quadruple zeta, MP2's correlation extrapolated from triple and quadruple zeta (both by PySCF), and Psi4's DLPNO-CCSD(T) less its local MP2 in triple zeta, with its normal cut-offs, but for a tight one on pairs and looser ones on triples. The bases are jun-cc-pV(n+d)Z for H, B to F and Al to Cl, cc-pwCVnZ for the d block, and aug-cc-pwCVnZ less its highest diffuse shell for the heavier p block, with core potentials from Cu on. The d block's outer cores and the heavier p block's d shells are correlated, and other cores are frozen. On 14 small reactions of ours, the local approximation was 0.014 eV (0.6% of their mean size) from canonical CCSD(T) on average, and at most 0.04 eV (3%), and bound every complex a little too weakly.", "charges_and_bond_orders": "Charges, Wiberg's bond orders (both in intrinsic atomic orbitals) and frontier levels are ωB97M-V's in SMD. Atoms are numbered by their lines in that point's own structure, and angles are in degrees.", "free_energies": "A free energy adds to each method's energy the zero-point and thermal terms of a rigid rotor and harmonic oscillator, with Grimme's free-rotor entropy for soft modes, at 1 mol/L. Each state is the lowest arrangement that was found for it, with no symmetry number or entropy of conformers, so values are for one bond. Changes of conformer and of hydrogen bonds, the moves of protons away from an intermediate's centre or within the reactants' and products' complexes, and a metal's uptake of water are all taken to be fast.", "barriers_and_rates": "The barrier is the largest rise in free energy along the path, from the separate reactants, their complex, or any intermediate that is reached before that rise's top. B3LYP-D4, with estimated thermal terms, judges which minima off the path are so reached. But where such a minimum seemed deep enough to raise the barrier, and its way in lay within about 30 kJ/mol of that top, ωB97M-V at 25 °C settles it for all methods. Every method's barrier is along the path that is lowest by ωB97M-V, which needn't be its own lowest. Rates are Eyring's, with no tunnelling or recrossing. The continuum is that of pure water at 25 °C at every temperature, which is a rough stand-in for a hot or concentrated bath, and its own entropy is counted in the energy. Bringing molecules together costs a gas's entropy here, so a barrier from the separate reactants probably grows too fast with temperature, by roughly 15 kJ/mol in 100 K, and these rates give no reliable activation energy."}, "known_errors": "These calculations missed their check against measurements, in every method. On 31 measured rates of molecules in water, ωB97M-V's barriers are 13 kJ/mol (17%) off on average, which is over a hundredfold in rate. It orders 49 of 53 clearly different pairs of molecules' rates rightly, but its differences are about as far off as the measured ones are large. Against 19 etch rates of Si, Ge and their compounds, each taken as one site's barrier, it's 27 kJ/mol (30%) off, and orders only 16 of 21 clear pairs rightly, so it doesn't predict selectivities. Its 22 activation energies are 30 kJ/mol (51%) too low on average. No molecule tested an oxidation, fluoride's attack on Si, or any bond of Si or Ge but Si–O, and nothing tested HfO₂, ZrO₂, a low-k film or any III–V compound but AlN. For Si–N bonds, ωB97M-V's barriers are 38 kJ/mol (40%) too low on average against six etch rates of silicon nitride, and they wrongly make it faster than silica in dilute HF. Water's own path also runs in such a bath, so a barrier above water's doesn't mean that this etchant slows the step. In our own tests, three new searches in place of the one, with an earlier and less thorough way of following them up, moved 102 barriers by 4 kJ/mol (6%) on average, 13 of them by over 10, and by at most 26. Converging and vibrating the structures again in a triple-zeta basis on every atom moved 21 smaller cases' barriers by 1.2 kJ/mol (1.4%) on average, and by at most 4. The forces leave out the grid's response. Adding it, on a finer grid, moved 34 structures' free energies by 0.3 kJ/mol on average (0.4% of a typical barrier), and by at most 3.", "separate_reactants": {"about": "The zero of every level is the cluster alone at 1 mol/L, and the etchant together with its waters at 1 mol/L, each in the continuum.", "cluster": {"centre": "Si6", "centre's_charge": 1.92, "centre's_neighbours": [{"atoms": "Si6–N9", "group": "NH(Si), which leaves", "length_ang": 1.702, "bond_order": 0.79, "charge": -1.21, "hydrogen_bonds_accepted": 0}, {"atoms": "Si6–O5", "group": "O(Si)", "length_ang": 1.635, "bond_order": 0.68, "charge": -1.02, "hydrogen_bonds_accepted": 0, "angle_from_the_leaving_atom": 104}, {"atoms": "Si6–O7", "group": "OH", "length_ang": 1.637, "bond_order": 0.76, "charge": -0.91, "hydrogen_bonds_accepted": 0, "angle_from_the_leaving_atom": 115}, {"atoms": "Si6–O8", "group": "OH", "length_ang": 1.64, "bond_order": 0.75, "charge": -0.91, "hydrogen_bonds_accepted": 0, "angle_from_the_leaving_atom": 115}], "highest_filled_eV": -9.941, "lowest_empty_eV": 0.56, "imaginary_modes_counted_as_real_per_cm": ["16i"]}, "etchant_with_its_waters": {"molecules": "NH₃ + 4 H₂O", "highest_filled_eV": -10.638, "imaginary_modes_counted_as_real_per_cm": ["34i"]}}, "mechanism": "associative: the centre takes a new group, and the bond breaks afterwards", "lowest_path_found": [{"point": "the reactants' complex", "molecules": "Si₃H₈NO₆⁻ + NH₄⁺ + 4 H₂O", "free_energy_at_25_C_kJ_per_mol": {"ωB97M-V": 12.4, "PBE0-D3(BJ)": 1.5, "r²SCAN-D4": -2.9, "LC-ωPBE-D3(BJ)": 12.2, "ωB97M-V in C-PCM": 9.6}, "energy_without_thermal_terms_by_ωB97M-V_kJ_per_mol": -71.4, "centre": "Si6", "centre's_charge": 1.84, "centre's_neighbours": [{"atoms": "Si6–N9", "group": "NH(Si), which leaves", "length_ang": 1.721, "bond_order": 0.74, "charge": -1.21, "hydrogen_bonds_accepted": 0}, {"atoms": "Si6–O5", "group": "O(Si)", "length_ang": 1.65, "bond_order": 0.67, "charge": -1.03, "hydrogen_bonds_accepted": 0, "angle_from_the_leaving_atom": 109}, {"atoms": "Si6–O7", "group": "OH", "length_ang": 1.675, "bond_order": 0.68, "charge": -0.89, "hydrogen_bonds_accepted": 1, "angle_from_the_leaving_atom": 109}, {"atoms": "Si6–O8", "group": "O", "length_ang": 1.588, "bond_order": 0.95, "charge": -1.07, "hydrogen_bonds_accepted": 2, "angle_from_the_leaving_atom": 110}], "imaginary_modes_counted_as_real_per_cm": ["3i"]}, {"point": "saddle 1", "what": "Between the two ends of its descents, Si6–O11 forms and H26 moves from O11 to N12.", "unstable_mode_per_cm": "634i", "that_mode_mostly_changes": ["N12–H26", "O11–H26"], "free_energy_at_25_C_kJ_per_mol": {"ωB97M-V": 51.8, "PBE0-D3(BJ)": 48.2, "r²SCAN-D4": 38.2, "LC-ωPBE-D3(BJ)": 52.4, "ωB97M-V in C-PCM": 54.0}, "energy_without_thermal_terms_by_ωB97M-V_kJ_per_mol": -28.1, "centre": "Si6", "centre's_charge": 1.84, "centre's_neighbours": [{"atoms": "Si6–N9", "group": "NH(Si), which leaves", "length_ang": 1.72, "bond_order": 0.78, "charge": -1.18, "hydrogen_bonds_accepted": 0}, {"atoms": "Si6–O5", "group": "O(Si)", "length_ang": 1.635, "bond_order": 0.68, "charge": -1.02, "hydrogen_bonds_accepted": 0, "angle_from_the_leaving_atom": 119}, {"atoms": "Si6–O7", "group": "OH", "length_ang": 1.717, "bond_order": 0.61, "charge": -0.89, "hydrogen_bonds_accepted": 1, "angle_from_the_leaving_atom": 99}, {"atoms": "Si6–O8", "group": "OH", "length_ang": 1.681, "bond_order": 0.69, "charge": -0.88, "hydrogen_bonds_accepted": 1, "angle_from_the_leaving_atom": 121}, {"atoms": "Si6–O11", "group": "OH₂", "length_ang": 2.13, "bond_order": 0.28, "charge": -0.76, "hydrogen_bonds_accepted": 1, "angle_from_the_leaving_atom": 85}], "other_changing_bonds": [{"atoms": "O11–H26", "length_ang": 1.167, "bond_order": 0.47}, {"atoms": "N12–H26", "length_ang": 1.352, "bond_order": 0.39}]}, {"point": "intermediate 1", "what": "an adduct", "molecules": "Si₃H₁₀NO₇⁻ + NH₄⁺ + 3 H₂O", "free_energy_at_25_C_kJ_per_mol": {"ωB97M-V": 33.5, "PBE0-D3(BJ)": 32.3, "r²SCAN-D4": 23.1, "LC-ωPBE-D3(BJ)": 34.8, "ωB97M-V in C-PCM": 34.3}, "energy_without_thermal_terms_by_ωB97M-V_kJ_per_mol": -60.7, "centre": "Si6", "centre's_charge": 1.81, "centre's_neighbours": [{"atoms": "Si6–N9", "group": "NH(Si), which leaves", "length_ang": 1.741, "bond_order": 0.74, "charge": -1.18, "hydrogen_bonds_accepted": 0}, {"atoms": "Si6–O5", "group": "O(Si)", "length_ang": 1.773, "bond_order": 0.52, "charge": -1.03, "hydrogen_bonds_accepted": 0, "angle_from_the_leaving_atom": 88}, {"atoms": "Si6–O7", "group": "OH", "length_ang": 1.798, "bond_order": 0.52, "charge": -0.89, "hydrogen_bonds_accepted": 1, "angle_from_the_leaving_atom": 93}, {"atoms": "Si6–O8", "group": "OH", "length_ang": 1.71, "bond_order": 0.65, "charge": -0.88, "hydrogen_bonds_accepted": 1, "angle_from_the_leaving_atom": 121}, {"atoms": "Si6–O11", "group": "OH", "length_ang": 1.702, "bond_order": 0.65, "charge": -0.88, "hydrogen_bonds_accepted": 1, "angle_from_the_leaving_atom": 123}]}, {"point": "saddle 2", "what": "Between the two ends of its descents, H28 moves from N12 to N9.", "unstable_mode_per_cm": "1085i", "that_mode_mostly_changes": ["N9–H28", "N12–H28"], "free_energy_at_25_C_kJ_per_mol": {"ωB97M-V": 59.2, "PBE0-D3(BJ)": 49.0, "r²SCAN-D4": 39.4, "LC-ωPBE-D3(BJ)": 55.6, "ωB97M-V in C-PCM": 59.6}, "energy_without_thermal_terms_by_ωB97M-V_kJ_per_mol": -28.7, "centre": "Si6", "centre's_charge": 1.83, "centre's_neighbours": [{"atoms": "Si6–N9", "group": "NH(Si), which leaves", "length_ang": 1.89, "bond_order": 0.52, "charge": -1.07, "hydrogen_bonds_accepted": 1}, {"atoms": "Si6–O5", "group": "O(Si)", "length_ang": 1.664, "bond_order": 0.64, "charge": -1.02, "hydrogen_bonds_accepted": 0, "angle_from_the_leaving_atom": 90}, {"atoms": "Si6–O7", "group": "OH", "length_ang": 1.694, "bond_order": 0.68, "charge": -0.89, "hydrogen_bonds_accepted": 1, "angle_from_the_leaving_atom": 88}, {"atoms": "Si6–O8", "group": "OH", "length_ang": 1.683, "bond_order": 0.7, "charge": -0.9, "hydrogen_bonds_accepted": 0, "angle_from_the_leaving_atom": 89}, {"atoms": "Si6–O13", "group": "OH", "length_ang": 1.816, "bond_order": 0.52, "charge": -0.85, "hydrogen_bonds_accepted": 2, "angle_from_the_leaving_atom": 179}], "other_changing_bonds": [{"atoms": "N9–H28", "length_ang": 1.341, "bond_order": 0.39}, {"atoms": "N12–H28", "length_ang": 1.271, "bond_order": 0.47}]}, {"point": "intermediate 2", "what": "an adduct", "molecules": "Si₃H₁₁NO₇ + NH₃ + 3 H₂O", "free_energy_at_25_C_kJ_per_mol": {"ωB97M-V": 20.4, "PBE0-D3(BJ)": 18.2, "r²SCAN-D4": 11.0, "LC-ωPBE-D3(BJ)": 20.7, "ωB97M-V in C-PCM": 20.1}, "energy_without_thermal_terms_by_ωB97M-V_kJ_per_mol": -63.4, "centre": "Si6", "centre's_charge": 1.86, "centre's_neighbours": [{"atoms": "Si6–N9", "group": "NH₂(Si), which leaves", "length_ang": 2.08, "bond_order": 0.35, "charge": -0.93, "hydrogen_bonds_accepted": 0}, {"atoms": "Si6–O5", "group": "O(Si)", "length_ang": 1.655, "bond_order": 0.66, "charge": -1.03, "hydrogen_bonds_accepted": 0, "angle_from_the_leaving_atom": 87}, {"atoms": "Si6–O7", "group": "OH", "length_ang": 1.74, "bond_order": 0.6, "charge": -0.89, "hydrogen_bonds_accepted": 1, "angle_from_the_leaving_atom": 178}, {"atoms": "Si6–O8", "group": "OH", "length_ang": 1.659, "bond_order": 0.73, "charge": -0.93, "hydrogen_bonds_accepted": 1, "angle_from_the_leaving_atom": 84}, {"atoms": "Si6–O15", "group": "OH", "length_ang": 1.673, "bond_order": 0.71, "charge": -0.91, "hydrogen_bonds_accepted": 0, "angle_from_the_leaving_atom": 82}]}, {"point": "saddle 3", "what": "Between the two ends of its descents, Si6–N9 breaks.", "unstable_mode_per_cm": "161i", "that_mode_mostly_changes": ["Si6–N9"], "free_energy_at_25_C_kJ_per_mol": {"ωB97M-V": 18.9, "PBE0-D3(BJ)": 18.4, "r²SCAN-D4": 10.3, "LC-ωPBE-D3(BJ)": 22.8, "ωB97M-V in C-PCM": 19.4}, "energy_without_thermal_terms_by_ωB97M-V_kJ_per_mol": -60.1, "note": "By ωB97M-V, with the thermal terms, it lies under a neighbouring minimum, and so is no barrier from that side.", "centre": "Si6", "centre's_charge": 1.89, "centre's_neighbours": [{"atoms": "Si6–N9", "group": "NH₂(Si), which leaves", "length_ang": 2.382, "bond_order": 0.21, "charge": -0.96, "hydrogen_bonds_accepted": 0}, {"atoms": "Si6–O5", "group": "O(Si)", "length_ang": 1.636, "bond_order": 0.69, "charge": -1.02, "hydrogen_bonds_accepted": 0, "angle_from_the_leaving_atom": 83}, {"atoms": "Si6–O7", "group": "OH", "length_ang": 1.708, "bond_order": 0.64, "charge": -0.89, "hydrogen_bonds_accepted": 1, "angle_from_the_leaving_atom": 179}, {"atoms": "Si6–O8", "group": "OH", "length_ang": 1.643, "bond_order": 0.76, "charge": -0.93, "hydrogen_bonds_accepted": 0, "angle_from_the_leaving_atom": 80}, {"atoms": "Si6–O15", "group": "OH", "length_ang": 1.656, "bond_order": 0.73, "charge": -0.91, "hydrogen_bonds_accepted": 0, "angle_from_the_leaving_atom": 79}]}, {"point": "the products' complex", "molecules": "Si₂H₅O₇⁻ + SiH₅N + NH₄⁺ + 3 H₂O", "free_energy_at_25_C_kJ_per_mol": {"ωB97M-V": -15.5, "PBE0-D3(BJ)": -25.4, "r²SCAN-D4": -34.0, "LC-ωPBE-D3(BJ)": -14.3, "ωB97M-V in C-PCM": -13.5}, "energy_without_thermal_terms_by_ωB97M-V_kJ_per_mol": -99.9, "centre": "Si6", "centre's_charge": 1.94, "centre's_neighbours": [{"atoms": "Si6–N9", "group": "NH₂(Si), which leaves", "length_ang": 6.427, "bond_order": 0, "charge": -1.0, "hydrogen_bonds_accepted": 1}, {"atoms": "Si6–O5", "group": "O(Si)", "length_ang": 1.626, "bond_order": 0.73, "charge": -1.03, "hydrogen_bonds_accepted": 0}, {"atoms": "Si6–O7", "group": "OH", "length_ang": 1.635, "bond_order": 0.76, "charge": -0.94, "hydrogen_bonds_accepted": 0}, {"atoms": "Si6–O8", "group": "OH", "length_ang": 1.64, "bond_order": 0.73, "charge": -0.92, "hydrogen_bonds_accepted": 1}, {"atoms": "Si6–O11", "group": "OH", "length_ang": 1.635, "bond_order": 0.76, "charge": -0.91, "hydrogen_bonds_accepted": 0}]}], "barrier": {"at_25_C_kJ_per_mol": {"ωB97M-V": 59.2, "PBE0-D3(BJ)": 49.0, "r²SCAN-D4": 42.3, "LC-ωPBE-D3(BJ)": 55.6, "ωB97M-V in C-PCM": 59.6}, "range_over_the_methods_kJ_per_mol": 17.3, "that_range_as_percent_of_ωB97M-V's_barrier": 29, "by_ωB97M-V_it_runs": "from the separate reactants to saddle 2", "its_parts_by_ωB97M-V_kJ_per_mol": {"energy_in_a_vacuum": -74.2, "the_continuum": 45.5, "zero_point_energy": 17.7, "thermal_enthalpy": -10.7, "minus_T_times_entropy": 81.0}, "the_same_rise_by_the_structures'_B3LYP-D4_kJ_per_mol": 55.2}, "rates": [{"celsius": 25, "barrier_by_ωB97M-V_kJ_per_mol": 59.2, "log10_of_the_rate_per_second_with_1_mol_per_L_of_etchant": {"ωB97M-V": 2.4, "PBE0-D3(BJ)": 4.2, "r²SCAN-D4": 5.4, "LC-ωPBE-D3(BJ)": 3.1, "ωB97M-V in C-PCM": 2.3}, "log10_of_the_dilute_rate_constant_from_the_separate_reactants_by_ωB97M-V_L_per_mol_s": 2.4}, {"celsius": 80, "barrier_by_ωB97M-V_kJ_per_mol": 73.6, "log10_of_the_rate_per_second_with_1_mol_per_L_of_etchant": {"ωB97M-V": 2.0, "PBE0-D3(BJ)": 3.5, "r²SCAN-D4": 4.9, "LC-ωPBE-D3(BJ)": 2.5, "ωB97M-V in C-PCM": 1.9}}], "net_reaction": {"about": "That bond's reaction with the neutral reagent, between separate molecules in the continuum with no explicit water, each at 1 mol/L but for water, which is pure. Against eight measured equilibria, ωB97M-V's net reactions are 28 kJ/mol (109%) too favourable for the four in which HF replaces a borate's OH, and 6 (47%) off on average for the rest.", "smiles": "O + O[Si](O)(O)O[Si](O)(O)N[SiH3] >> N[SiH3] + O[Si](O)(O)O[Si](O)(O)O", "free_energy_at_25_C_kJ_per_mol": {"ωB97M-V": -32.7, "PBE0-D3(BJ)": -29.1, "r²SCAN-D4": -35.7, "LC-ωPBE-D3(BJ)": -27.0, "CCSD(T)": -32.6, "ωB97M-V in C-PCM": -38.5}, "energy_without_thermal_terms_by_ωB97M-V_kJ_per_mol": -17.8}, "other_saddles_or_held_points": {"about": "These are the structures' own B3LYP-D4 energies, with no thermal terms, above the reactants' complex. None is on the paths above.", "list": [{"between": ["intermediate 1", "an adduct"], "is_a_saddle": true, "energy_kJ_per_mol": 57.2, "changing_bonds_ang": ["O–H 1.18", "N–H 1.32"]}, {"between": ["intermediate 1", "a side reaction's product"], "is_a_saddle": true, "energy_kJ_per_mol": 57.6, "changing_bonds_ang": ["Si–O 2.31", "O–H 1.02"]}, {"between": ["the reactants' complex", "an adduct"], "is_a_saddle": true, "energy_kJ_per_mol": 62.7, "changing_bonds_ang": ["Si–O 2.39"]}, {"between": ["intermediate 2", "an adduct"], "is_a_saddle": true, "energy_kJ_per_mol": 63.9, "changing_bonds_ang": ["O–H 1.21", "N–H 1.30"]}, {"between": ["the products' complex", "an adduct"], "is_a_saddle": true, "energy_kJ_per_mol": 70.8, "changing_bonds_ang": ["O–H 1.27", "Si–N 2.02", "Si–O 1.90", "O–H 1.16"]}, {"between": ["the reactants' complex", "an adduct"], "is_a_saddle": true, "energy_kJ_per_mol": 70.8, "changing_bonds_ang": ["Si–O 2.21"]}, {"between": ["an adduct", "an adduct"], "is_a_saddle": true, "energy_kJ_per_mol": 72.9, "changing_bonds_ang": ["O–H 1.28", "Si–O 1.90", "O–H 1.15"]}, {"between": ["the reactants' complex", "the products' complex"], "is_a_saddle": true, "energy_kJ_per_mol": 76.9, "changing_bonds_ang": ["O–H 1.33", "Si–N 2.01", "Si–O 1.95", "O–H 1.12"]}, {"between": ["the reactants' complex", "intermediate 2"], "is_a_saddle": true, "energy_kJ_per_mol": 80.5, "changing_bonds_ang": ["O–H 1.28", "Si–O 1.91", "O–H 1.40", "N–H 1.14", "O–H 1.15"]}]}, "starts_in_the_search": 9990, "series": ["Si(OH)₂R–NHSiH₃, in which what changes is the group R on the centre", "Si(OSi(OH)₃)(OH)₂–NHSiH₃ with each etchant"], "structures_ang": {"the separate cluster": ["O -2.575 -1.842 -0.080", "Si -1.360 -1.075 -0.852", "O -0.640 -1.980 -2.007", "O -1.985 0.238 -1.595", "O -0.277 -0.688 0.290", "Si 0.190 0.273 1.528", "O 0.645 -0.624 2.820", "O -1.072 1.108 2.158", "N 1.421 1.245 0.867", "Si 2.025 1.239 -0.762", "H -3.312 -2.202 -0.596", "H -0.121 -2.755 -1.745", "H -1.404 0.783 -2.149", "H 1.427 -1.189 2.734", "H -1.462 1.815 1.622", "H 1.875 1.906 1.500", "H 2.972 2.371 -0.892", "H 2.731 -0.025 -1.098", "H 0.921 1.402 -1.743"], "the reactants' complex": ["O -3.128 -1.182 0.023", "Si -1.545 -1.561 -0.074", "O -1.399 -3.127 0.364", "O -1.059 -1.320 -1.632", "O -0.664 -0.625 0.917", "Si 0.412 0.606 1.141", "O -0.647 1.891 1.320", "O 1.444 0.762 -0.056", "N 1.254 0.350 2.620", "Si 2.903 -0.138 2.796", "O 1.322 -3.508 0.234", "N -1.677 1.363 -2.439", "O 1.627 -1.376 -1.487", "O 0.871 2.415 -2.000", "O -3.070 1.578 0.075", "H -3.298 -0.211 0.072", "H -0.454 -3.426 0.381", "H -0.077 -1.371 -1.772", "H -0.265 2.767 1.473", "H 0.907 3.317 -1.649", "H 0.693 0.314 3.472", "H 3.167 -0.347 4.242", "H 3.850 0.885 2.282", "H 3.206 -1.407 2.076", "H 1.558 -2.778 -0.388", "H 1.744 -3.261 1.072", "H -2.309 1.625 -1.658", "H -1.504 0.341 -2.370", "H -2.107 1.597 -3.338", "H 2.278 -1.294 -2.199", "H 1.651 -0.509 -0.950", "H 1.113 1.814 -1.223", "H -0.757 1.859 -2.328", "H -2.267 1.800 0.607", "H -3.777 2.158 0.395"], "saddle 1": ["O 0.089 -2.665 -1.507", "Si 1.171 -1.759 -0.678", "O 1.531 -2.482 0.744", "O 2.549 -1.661 -1.557", "O 0.572 -0.292 -0.379", "Si -0.309 1.078 -0.512", "O -0.032 1.281 -2.193", "O -1.971 0.893 -0.684", "N 0.359 2.562 0.046", "Si 0.808 3.157 1.604", "O -0.664 0.661 1.547", "N -1.657 -1.648 1.708", "O 2.014 0.133 -3.528", "O 1.507 -0.636 2.748", "O -2.475 -1.774 -1.323", "H -0.864 -2.396 -1.454", "H 1.601 -1.864 1.518", "H 2.464 -1.069 -2.349", "H -0.549 1.968 -2.637", "H -2.487 0.912 0.134", "H 0.681 3.154 -0.720", "H 1.407 4.500 1.389", "H 1.814 2.313 2.298", "H -0.350 3.313 2.522", "H -1.254 1.247 2.046", "H -1.136 -0.402 1.636", "H -0.929 -2.336 1.919", "H -2.370 -1.722 2.437", "H -2.090 -1.918 0.819", "H 1.650 -0.278 -4.327", "H 1.244 0.585 -3.093", "H 2.302 -0.083 2.774", "H 0.804 -0.049 2.385", "H -3.032 -1.926 -2.101", "H -2.398 -0.796 -1.234"], "intermediate 1": ["O -1.679 -0.556 -2.007", "Si -1.778 1.039 -1.582", "O -1.206 1.988 -2.791", "O -3.371 1.424 -1.466", "O -1.021 1.264 -0.188", "Si 0.187 0.566 0.906", "O 1.414 -0.174 1.993", "O 1.412 1.359 0.014", "N -0.631 1.353 2.226", "Si -2.028 2.349 2.080", "O -0.162 -1.027 0.421", "N 1.161 -2.748 2.590", "O 1.453 1.402 -2.724", "O 0.708 -1.276 -3.124", "O 1.748 -2.429 -0.884", "H -0.871 -0.849 -2.500", "H -0.224 1.905 -2.903", "H -3.768 1.397 -0.582", "H 1.775 0.413 2.671", "H 2.294 1.146 0.350", "H -0.287 1.194 3.171", "H -3.238 1.660 1.552", "H -1.836 3.586 1.280", "H -2.376 2.788 3.464", "H -0.823 -1.078 -0.293", "H 0.182 -2.963 2.805", "H 1.749 -3.037 3.379", "H 1.437 -3.276 1.754", "H 1.270 -1.694 2.395", "H 1.337 0.459 -2.969", "H 1.494 1.394 -1.734", "H 0.791 -1.823 -3.919", "H 1.157 -1.776 -2.393", "H 1.112 -1.918 -0.319", "H 2.620 -2.062 -0.673"], "saddle 2": ["O 1.668 1.853 1.927", "Si 1.203 1.471 0.408", "O 0.175 2.599 -0.205", "O 2.509 1.430 -0.586", "O 0.558 -0.002 0.371", "Si -0.749 -1.026 0.264", "O -1.991 -0.662 -0.830", "O -0.748 -2.423 1.203", "N 0.103 -1.982 -1.125", "Si 1.391 -3.107 -0.722", "O -1.279 1.606 -2.466", "N 1.107 -0.227 -2.779", "O -1.579 -0.089 1.579", "O -2.070 2.548 1.251", "O -0.028 0.663 3.656", "H 1.116 1.451 2.651", "H -0.654 2.738 0.330", "H 2.992 2.251 -0.763", "H -1.599 0.803 -2.006", "H -1.059 -2.299 2.112", "H -0.605 -2.465 -1.688", "H 2.260 -3.280 -1.919", "H 0.882 -4.446 -0.341", "H 2.219 -2.550 0.370", "H -2.723 -0.174 -0.426", "H 1.877 0.272 -2.320", "H 1.449 -0.643 -3.648", "H 0.618 -1.090 -1.985", "H -0.765 2.069 -1.772", "H 0.374 0.460 -2.998", "H -2.412 -0.478 1.886", "H -2.003 2.968 2.122", "H -1.962 1.573 1.421", "H 0.358 -0.119 4.077", "H -0.634 0.309 2.950"], "intermediate 2": ["O 3.226 -0.535 -1.217", "Si 1.645 -0.727 -0.810", "O 1.575 -1.982 0.246", "O 0.789 -1.075 -2.142", "O 1.121 0.626 -0.084", "Si -0.173 1.443 0.545", "O 0.226 0.994 2.179", "O -1.677 0.746 0.485", "N -0.603 2.039 -1.400", "Si 0.556 3.157 -2.184", "O -2.190 -1.385 2.108", "N -1.796 -1.491 -1.736", "O -0.809 -3.319 0.726", "O 1.652 -1.177 2.772", "O -0.009 3.093 0.774", "H 3.461 0.199 -1.803", "H 1.695 -1.739 1.210", "H -0.222 -1.253 -2.032", "H -0.424 1.245 2.851", "H -1.851 0.046 1.162", "H -0.717 1.183 -1.951", "H 1.916 2.891 -1.678", "H 0.518 2.917 -3.646", "H 0.126 4.538 -1.890", "H -1.796 -1.319 2.991", "H -1.683 -2.105 1.656", "H -2.425 -1.460 -2.541", "H -1.943 -2.384 -1.263", "H -2.083 -0.754 -1.085", "H 0.053 -2.901 0.498", "H -0.579 -4.081 1.279", "H 2.523 -0.886 3.083", "H 1.134 -0.339 2.613", "H 0.302 3.333 1.659", "H -1.538 2.461 -1.375"], "saddle 3": ["O 3.206 -0.367 -1.183", "Si 1.639 -0.627 -0.768", "O 1.616 -1.922 0.240", "O 0.775 -0.941 -2.099", "O 1.089 0.677 0.036", "Si -0.179 1.435 0.739", "O 0.199 0.977 2.340", "O -1.680 0.794 0.557", "N -0.652 2.098 -1.499", "Si 0.592 2.980 -2.377", "O -2.227 -1.424 1.994", "N -1.786 -1.474 -1.703", "O -0.748 -3.320 0.670", "O 1.695 -1.223 2.806", "O -0.066 3.083 0.867", "H 3.405 0.409 -1.729", "H 1.737 -1.714 1.211", "H -0.230 -1.157 -1.990", "H -0.457 1.190 3.019", "H -1.885 0.024 1.151", "H -0.898 1.213 -1.946", "H 1.885 2.279 -2.223", "H 0.284 3.075 -3.828", "H 0.673 4.346 -1.814", "H -1.901 -1.375 2.905", "H -1.682 -2.133 1.565", "H -2.400 -1.551 -2.516", "H -1.866 -2.343 -1.170", "H -2.148 -0.725 -1.107", "H 0.112 -2.884 0.466", "H -0.518 -4.083 1.220", "H 2.564 -0.935 3.125", "H 1.161 -0.391 2.710", "H 0.213 3.380 1.746", "H -1.523 2.628 -1.412"], "the products' complex": ["O 1.036 -1.095 -0.589", "Si 1.702 0.341 -0.448", "O 1.491 1.032 1.035", "O 3.340 0.356 -0.705", "O 1.044 1.445 -1.493", "Si -0.275 1.772 -2.386", "O -0.295 0.842 -3.731", "O -1.645 1.570 -1.508", "N 1.813 -0.659 3.185", "Si 0.572 -0.363 4.380", "O -0.277 3.350 -2.813", "N -1.280 -1.244 0.771", "O -1.244 1.649 1.319", "O -2.659 -0.935 -1.764", "O -0.240 -1.688 -2.761", "H 0.321 -1.529 -1.925", "H 1.629 0.425 1.823", "H 3.671 -0.174 -1.444", "H -0.233 -0.133 -3.558", "H -2.109 0.696 -1.602", "H 1.791 -1.587 2.755", "H 0.652 1.065 4.766", "H -0.734 -0.655 3.746", "H 0.699 -1.192 5.609", "H 0.550 3.745 -3.128", "H -2.014 -1.374 0.059", "H -1.398 -0.304 1.190", "H -1.349 -1.965 1.494", "H -0.329 -1.268 0.279", "H -0.265 1.562 1.300", "H -1.482 1.749 0.374", "H -1.903 -1.362 -2.238", "H -3.445 -1.093 -2.308", "H 0.095 -2.490 -3.185", "H 2.771 -0.487 3.500"]}, "run_times": ["search by a learned potential (OrbMol-v2) plus a model of solvation (35 atoms): 728 s on 32 vCPUs (AMD EPYC).", "convergence of saddles, with the descents to their ends, by B3LYP-D4 in C-PCM water, in PySCF, 12 runs (35 atoms): 780 to 1,904 s each on 16 vCPUs (AMD EPYC, Intel Xeon).", "relaxation of the lowest candidates by B3LYP-D4 in C-PCM water, in PySCF, 4 runs (35 atoms): 670 to 976 s each on 16 vCPUs (AMD EPYC, Intel Xeon).", "vibrations by B3LYP-D4 in C-PCM water, in PySCF, 7 runs (35 atoms): 1,124 to 1,971 s each on 32 vCPUs (AMD EPYC, Intel Xeon).", "def2-TZVPD single points in PySCF, in four functionals in SMD water, and in ωB97M-V also in C-PCM and a vacuum, 11 runs (35 atoms): 1,058 to 1,421 s each on 8 vCPUs (AMD EPYC, Intel Xeon).", "search by a learned potential (OrbMol-v2) plus a model of solvation, 3 runs (15 to 19 atoms): 152 to 433 s each on 16 vCPUs (AMD EPYC).", "relaxation of the lowest candidates by B3LYP-D4 in C-PCM water, in PySCF, 2 runs (15 to 19 atoms): 308 to 333 s each on 8 vCPUs (AMD EPYC, Intel Xeon).", "vibrations by B3LYP-D4 in C-PCM water, in PySCF, 2 runs (15 to 19 atoms): 172 to 496 s each on 16 vCPUs (AMD EPYC).", "relaxation of the lowest candidates by B3LYP-D4 in C-PCM water, in PySCF, 3 runs (3 to 16 atoms): 17 to 155 s each on 4 vCPUs (AMD EPYC).", "vibrations by B3LYP-D4 in C-PCM water, in PySCF, 3 runs (3 to 16 atoms): 7 to 267 s each on 4 vCPUs (AMD EPYC).", "search by a learned potential (OrbMol-v2) plus a model of solvation, 2 runs (3 to 7 atoms): 10 to 22 s each on 4 vCPUs (AMD EPYC).", "def2-TZVPD single points in PySCF, in four functionals in SMD water, and in ωB97M-V also in C-PCM and a vacuum, 5 runs (3 to 19 atoms): 18 to 468 s each on 4 vCPUs (AMD EPYC)."]}